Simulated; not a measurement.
{"property": "capture of carriers at a defect's level", "host": "4H-SiC", "formula": "SiC", "space_group": "P6_3mc", "defect": "B on a site of C next to an interstitial C", "symbol": "B_C–C_i", "level": "(+3/+2)", "lies_on": "the quasi-cubic site of C", "method": "Every value is calculated by DFT, and not measured, in our plane-wave PAW DFT code. Each is under its method's name: the screened hybrid HSE06; DD-r²SCAN, which is r²SCAN with a share of 1/ε∞ = 0.151 of unscreened exact exchange; the middle-range hybrid HISS; or plain r²SCAN, whose gap is too narrow. The cell has 160 sites, on r²SCAN's lattice, with a shifted 2×2×2 k-mesh and smooth cutoffs centred on 390 eV (HSE06, DD-r²SCAN, HISS and r²SCAN). Each charge's start came from a search of many sites, shapes and spins in r²SCAN and HSE06, on an earlier build. HSE06 relaxed those starts. To find two states that a downhill path joins, one charge's structure is then given the other charge and relaxed. Each method relaxed both states at those spins, and followed each along the line through the minima, with closed shells kept unpolarised. Lower electronic states were searched for at both minima's structures, and not at the other points. The points take a looser SCF tolerance than the default, which moved a test's energy by under 0.2 meV. Where the carrier leaves its orbital on the defect, the difference of the two curves is extended as a straight line. Levels have Kumagai and Oba's correction (Phys. Rev. B 89, 195205), and count from that method's own band edges. The ions beyond the cell are added, as a second vibration that a point charge displaces, to the relaxation energies, Huang–Rhys factors, light, barriers and cross-sections. Cross-sections follow Alkauskas, Yan and Van de Walle (Phys. Rev. B 90, 075202), on each method's anharmonic curves. All take HSE06's electron–phonon coupling with the bands within 26 meV of the edge, uncorrected for the cell's charge, and a point charge's Sommerfeld factor at HSE06's harmonic mean mass. That analysis is by our own code. There is no spin–orbit coupling, dispersion term, vibrational entropy or narrowing of the gap by vibrations.", "lab_check": {"result": "This kind missed most of the marks that were set before it was compared with measurements. Only its levels passed. The figures are HSE06's, mostly for Si, Ge and GaN, and no gate oxide or silicon nitride was checked.", "levels": "Passed in HSE06 and DD-r²SCAN, and missed in the other two. 55 of 57 were found, and missed by 0.13 eV on average (10% of the gap), and by up to 0.67. DD-r²SCAN's missed by 0.13, HISS's by 0.18 and r²SCAN's by 0.28. Differences within a host missed by 0.14 eV, which is 90% of their mean size, though those over 0.2 eV had the right sign in 93% of pairs. The only three in oxides (Ga₂O₃ and ZnO) were all about 0.4 eV too shallow (34 to 71% of their depth). HSE06's gaps of GaN and AlN are 8% too narrow, and the other hybrids' 5 to 16% too wide. Oxides' gaps may be further off.", "relaxation_energies": "Missed. 20 were too large by 0.17 eV on average (53% of the measured mean), as an offset and not a factor, and the other hybrids' were larger still. In GaN about 0.07 eV of that comes from how the measured ones are defined. Changes within a host were good to 28%, and those over 0.1 eV had the right sign in 96% of pairs. Ten phonon energies were 37% too low, largely as they leave out the ions beyond the cell.", "light": "Missed. All 16 energies were too low, by 0.45 eV on average (17%; DD-r²SCAN's missed by 12% and HISS's by 11%) and by up to 1.3 in ZnO, though changes over 0.2 eV within a host all had the right sign. Ten widths in GaN were within 11% on average, but their order was unreliable.", "cross_sections": "Missed badly. 30 of 44 got a value. The 16 that release under three times their relaxation energy were off by a median factor of 10, and by up to 10⁵. The other 14 were off by a median factor of about 6,000, and by up to 10¹⁰ or more, nearly all too low, as were all 7 at attractive centres.", "barriers": "Missed. The cross-sections' own had a value for only 11, which missed by 0.02 eV on average, or as much as their size. Of the 16 classical barriers on the curves, 8 were under 0.1 eV, and the rest were 0.12 to 2.3 eV. So a high barrier or a small cross-section here doesn't show that the real capture is slow."}, "known_error": "A random sample, of 69 levels of 25 defects, was repeated in HSE06 in a cell about twice as large, at one k-point. In gaps over 2 eV the levels moved by 0.3% of the gap on average, the relaxation energies by 1.5% of their mean and the barriers by 5% of theirs. In narrower gaps those were 1.3%, 7% and 27%, the last mostly in a few cases. Cross-sections typically moved under twofold, but at worst by over 10⁵ (in Ge). By the later, fuller set of those repeats, about one in nine distances between the minima, and one in seven Huang–Rhys factors, moved by 10% or more. Searching 26 crossings in all coordinates changed their barriers by about 20% of their mean, and lowered 5 by over 0.1 eV. In a small cell, VASP's HSE06 repeated 172 sums of the two relaxation energies to 0.3% of their mean in the wider gaps, and to 0.5% in the narrower. In one more it ended in another electronic state, and was 55% higher. A barrier that rests on an extended curve is rough. Searching 61 defects again, with three times the random moves, found a lower state at 7 of their 183 stable charges (4%).", "definitions": "Q is the mass-weighted distance along the straight line from the higher charge's minimum (x = 0) to the lower's (x = 1). A charge's relaxation energy is its energy at the other's structure above its own minimum. Its phonon energy is from the cell's curvature along Q about that minimum, and its Huang–Rhys factor counts the phonons in its relaxation. A barrier on the curves is the least classical energy at which the two states meet, with the carrier at its band's edge. Tunnelling or a crossing off the line can make a real activation energy far lower, and a repulsive centre's field adds to it. Marcus's is (released − λ)²/4λ, for the mean relaxation energy λ, where the two are within twofold. A capture is inverted if it releases more than the final charge's relaxation energy. Light's energies are vertical ones, between the level and that band's edge. They're given where they lie in the gap and both charges keep the carrier on the defect, and don't show that it glows. A width is at half height, for a Gaussian. It takes one vibration along the line for all those in the cell, and so is narrower than they would give wherever soft and stiff ones both take part. A cross-section is for direct capture by many phonons alone, into one final structure, and is the coefficient over √(3kT/m), with the density-of-states mass. It leaves out capture through excited or hydrogen-like states, other vibrations, Auger capture and light, so a real one can be far larger. The carrier is taken to be in its band, though many oxides trap holes by themselves. A host's atom between the sites, with an empty site beside it, has sometimes just swung aside by about 1 Å, with its bonds whole. A small v is a vacancy.", "notes_with_values_in_HSE06_unless_they_name_another_method": ["Some of these results are doubtful; see the notes after them."], "band_gap_eV": {"HSE06": 3.14, "DD-r²SCAN": 3.5, "HISS": 3.68, "r²SCAN": 2.61}, "level_above_valence_band_eV": {"HSE06": 1.44, "DD-r²SCAN": 1.49, "HISS": 1.72, "r²SCAN": 0.96}, "distance_between_the_minima_u½Å": {"HSE06": 2.65, "DD-r²SCAN": 2.68, "HISS": 2.67, "r²SCAN": 2.67}, "longest_move_of_an_atom_Å": {"HSE06": 0.67, "DD-r²SCAN": 0.68, "HISS": 0.68, "r²SCAN": 0.68}, "part_of_each_relaxation_energy_from_ions_beyond_the_cell_eV": 0.09, "states": [{"charge": 3, "net_spin_μB": 0, "structure_in_HSE06": "One B lies between the sites, with 4 C at 1.74 Å and 6 Si at 2.31 Å.", "relaxation_energy_eV": {"HSE06": 0.92, "DD-r²SCAN": 0.96, "HISS": 1.01, "r²SCAN": 0.89}, "phonon_energy_meV": {"HSE06": 58, "DD-r²SCAN": 58, "HISS": 60, "r²SCAN": 56}, "Huang_Rhys_factor": {"HSE06": 15.0, "DD-r²SCAN": 16.0, "HISS": 16.0, "r²SCAN": 15.0}}, {"charge": 2, "net_spin_μB": 1, "structure_in_HSE06": "One B lies between the sites, with 3 C at 1.65 to 1.66 Å and 3 Si at 2.04 to 2.05 Å.", "relaxation_is_a_rough_one_from_an_extended_curve_in": "HSE06, DD-r²SCAN, HISS and r²SCAN", "relaxation_energy_eV": {"HSE06": 1.37, "DD-r²SCAN": 1.56, "HISS": 1.65, "r²SCAN": 1.38}, "phonon_energy_meV": {"HSE06": 52, "DD-r²SCAN": 53, "HISS": 55, "r²SCAN": 52}, "Huang_Rhys_factor": {"HSE06": 25.0, "DD-r²SCAN": 28.0, "HISS": 29.0, "r²SCAN": 26.0}}], "electron_capture": {"reaction": "B_C–C_i(+3) + e⁻ → B_C–C_i(+2)", "centre": "attractive", "energy_released_eV": {"HSE06": 1.7, "DD-r²SCAN": 2.01, "HISS": 1.96, "r²SCAN": 1.65}, "barrier_rests_on_an_extended_curve_in": "HSE06, DD-r²SCAN, HISS and r²SCAN", "barrier_on_the_curves_eV": {"HSE06": 0.06, "DD-r²SCAN": "0.1 to 0.5, by where the extension begins", "HISS": 0.04, "r²SCAN": 0.03}, "Marcus's_barrier_eV": {"HSE06": 0.07, "DD-r²SCAN": 0.11, "HISS": 0.07, "r²SCAN": 0.06}, "absorbed_light_that_frees_the_carrier_eV": {"HSE06": 2.62, "DD-r²SCAN": 2.97, "HISS": 2.97, "r²SCAN": 2.53}, "doubts_on_the_cross_section": "A value over 1.2e-13 cm² passes what s-wave scattering allows at 300 K, so it only shows that the capture is very fast.", "direct_multiphonon_cross_section_at_300_K_cm²": {"HSE06": 3.2e-13, "HISS": 4.1e-13, "r²SCAN": 4.9e-13}, "its_range_among_the_hybrids_in_decades": 0.1, "in_HSE06": {"coupling_eV_per_u½Å": 0.063, "coupling_taken_at": "B_C–C_i(+2)", "Sommerfeld_factor_at_300_K": 28.0, "coefficient_at_300_K_cm³_per_s": 6.2e-06, "cross_section_cm²": {"150 K": 5.8e-13, "450 K": 2.4e-13}, "its_activation_energy_near_300_K_eV": -0.02}}, "hole_capture": {"reaction": "B_C–C_i(+2) + h⁺ → B_C–C_i(+3)", "centre": "repulsive", "energy_released_eV": {"HSE06": 1.44, "DD-r²SCAN": 1.49, "HISS": 1.72, "r²SCAN": 0.96}, "barrier_on_the_curves_eV": {"r²SCAN": 0.0}, "Marcus's_barrier_eV": {"HSE06": 0.02, "DD-r²SCAN": 0.01, "HISS": 0.03, "r²SCAN": 0.01}, "emitted_light_eV": {"HSE06": 0.52, "DD-r²SCAN": 0.53, "HISS": 0.71, "r²SCAN": 0.07}, "its_width_at_0_K_eV": {"HSE06": 0.4, "DD-r²SCAN": 0.4, "HISS": 0.42}, "doubts_on_the_cross_section": "A point charge overstates the repulsion of so heavy or weakly screened a carrier.", "direct_multiphonon_cross_section_at_300_K_cm²": {"HSE06": 1.8e-21, "DD-r²SCAN": 1.7e-21, "HISS": 3.5e-22}, "its_range_among_the_hybrids_in_decades": 0.7, "in_HSE06": {"coupling_eV_per_u½Å": 0.057, "coupling_taken_at": "B_C–C_i(+2)", "Sommerfeld_factor_at_300_K": 2.2e-05, "coefficient_at_300_K_cm³_per_s": 1.6e-14, "cross_section_cm²": {"150 K": 4.6e-23, "450 K": 1.3e-20}, "its_activation_energy_near_300_K_eV": 0.13}}, "agreement_between_methods": {"the_level_lies": {"in the gap's lower half": "HSE06, DD-r²SCAN, HISS and r²SCAN"}, "the_lower_barrier_on_the_curves_is": {"the electron's": "HSE06 and HISS", "neither, within 0.05 eV or both too high": "r²SCAN"}, "the_electron's_capture_is": {"inverted": "HSE06, DD-r²SCAN, HISS and r²SCAN"}, "the_hole's_capture_is": {"inverted": "HSE06, DD-r²SCAN, HISS and r²SCAN"}, "range_of_λ_among_the_hybrids_as_percent_of_its_mean": 15}, "atoms_in_HSE06": {"orbital_that_takes_the_carrier": "By Löwdin's projections at x = 0.5 and one k-point, which can make like atoms differ, it has 37% on B1 (mostly p) and 6% on C4 (mostly s), and 6% on the half of the atoms that is furthest from the defect.", "bonds_and_near_distances_that_change_most_Å_from_+3_to_+2": ["C4–B1 1.741 → 2.612", "Si3–B1 2.309 → 2.686", "Si2–B1 2.307 → 2.683", "Si5–B1 2.312 → 2.687", "Si1–B1 2.306 → 2.045", "Si6–B1 2.312 → 2.054"], "columns": "atom | place at x = 0, in Å from the defect's middle | move to x = 1, in Å | moments at x = 0 and 1, in μB | Bader charges likewise", "nearest_atoms": ["B1 | 0.00 0.00 0.00 | 0.54 -0.32 -0.22 | 0.00 0.29 | 1.75 1.31", "C1 | 1.42 0.82 0.58 | 0.02 0.00 0.00 | 0.00 0.05 | -2.84 -2.86", "C2 | 0.00 0.00 -1.74 | 0.00 0.00 -0.01 | 0.00 0.05 | -2.84 -2.86", "C3 | 0.00 -1.64 0.58 | 0.00 -0.01 0.00 | 0.00 0.05 | -2.83 -2.86", "C4 | -1.42 0.82 0.58 | -0.17 0.10 0.07 | 0.00 0.01 | -2.83 -2.86", "Si1 | 1.63 -0.94 1.34 | 0.04 -0.02 0.03 | 0.00 0.05 | 2.87 2.85", "Si2 | 0.00 1.88 1.34 | -0.06 -0.06 -0.04 | 0.00 0.04 | 2.87 2.85", "Si3 | -1.63 -0.94 1.34 | 0.02 0.09 -0.04 | 0.00 0.04 | 2.87 2.84", "Si4 | 1.63 0.94 -1.34 | 0.03 0.02 -0.03 | 0.00 0.05 | 2.88 2.87", "Si5 | -1.63 0.94 -1.34 | 0.02 -0.01 0.11 | 0.00 0.04 | 2.88 2.86", "Si6 | 0.00 -1.88 -1.34 | -0.01 -0.04 -0.03 | 0.00 0.05 | 2.88 2.87", "Si7 | -3.10 1.79 1.26 | -0.03 0.02 0.01 | 0.00 0.01 | 2.81 2.86"]}, "curves_in_HSE06": {"columns": "x | Q in u½Å | the cell's energy in eV above its own minimum, of B_C–C_i(+3) | of B_C–C_i(+2). Brackets mark a point that the curve leaves out, as one charge's electrons are changing their state there or before it, and a dash one that wasn't obtained.", "points": ["-0.58 | -1.54 | 2.696 | (3.601)", "-0.48 | -1.27 | 1.471 | (2.388)", "-0.35 | -0.94 | 0.621 | (1.555)", "-0.29 | -0.77 | 0.372 | (1.313)", "0.00 | 0.00 | 0.000 | (0.956)", "0.17 | 0.44 | 0.053 | (0.914)", "0.33 | 0.88 | 0.162 | 0.729", "0.50 | 1.32 | 0.284 | 0.470", "0.67 | 1.76 | 0.418 | 0.228", "0.83 | 2.20 | 0.590 | 0.061", "1.00 | 2.65 | 0.835 | 0.000", "1.26 | 3.32 | 1.408 | 0.157", "1.50 | 3.97 | 2.179 | 0.604", "1.76 | 4.65 | 3.194 | 1.387", "2.05 | 5.41 | (4.473) | 2.573"]}, "host_crystal": {"primitive_cell_Å": ["3.0779 0.0000 0.0000", "-1.5390 2.6655 0.0000", "0.0000 0.0000 10.0772"], "supercell_matrix": [[0, 4, 0], [2, -1, -1], [-5, -2, 0]], "nearest_image_Å": 12.3, "means_over_directions_in_r²SCAN": {"optical_permittivity": 6.64, "static_permittivity": 10.0, "mean_longitudinal_optical_phonon_meV": 121}, "masses_of_one_band_and_valley_in_HSE06": {"electron": {"density_of_states": 0.35, "harmonic_mean": 0.34}, "hole": {"density_of_states": 1.6, "harmonic_mean": 0.68}}}, "notes_on_the_results": {"notes_with_values_in_HSE06_unless_they_name_another_method": ["In B_C–C_i(+3), B has left its site.", "This B_C–C_i(+2) lies 0.43 eV above the lowest that was found at that charge, which lies on the hexagonal site of C. The level between the two charges' lowest states, which needs a change of site, is at 1.01 eV from the valence band's edge.", "In B_C–C_i(+2), B has left its site.", "In HSE06, DD-r²SCAN, HISS and r²SCAN an atom moves by over 0.6 Å, so one straight vibration describes the change only roughly.", "In DD-r²SCAN the range of the electron's barrier includes an extension from a point at which two orbitals seem to mix, which tends to be too high.", "In DD-r²SCAN the carrier changes its orbital on the defect between the minima. The curves keep to one orbital, so barriers beyond that change are less sure."]}, "run_times": ["HSE06 relaxation and search for lower electronic states in our DFT code, 4 runs (161 atoms): 18 to 36 s each on one H100.", "HSE06 in our DFT code: both charges' relaxations, the points of both curves, and the searches for lower electronic states (161 atoms): 175 s on one H100.", "HSE06 relaxation of the perfect supercell, and band edges in the primitive cell, in our DFT code (160 atoms): 12 s on one H200.", "HSE06 electron–phonon couplings with the band edges in our DFT code (161 atoms): 89 s on one H100.", "DD-r²SCAN in our DFT code: both charges' relaxations, the points of both curves, and the searches for lower electronic states (161 atoms): 225 s on one H100.", "DD-r²SCAN relaxation of the perfect supercell, and band edges in the primitive cell, in our DFT code (160 atoms): 15 s on one H100.", "HISS in our DFT code: both charges' relaxations, the points of both curves, and the searches for lower electronic states (161 atoms): 263 s on one H100.", "HISS relaxation of the perfect supercell, and band edges in the primitive cell, in our DFT code (160 atoms): 33 s on one H200.", "r²SCAN in our DFT code: both charges' relaxations, the points of both curves, and the searches for lower electronic states (161 atoms): 975 s on 32 vCPUs (AMD EPYC 9755).", "r²SCAN relaxation of the perfect supercell, and band edges in the primitive cell, in our DFT code (160 atoms): 17 s on 32 vCPUs (AMD EPYC)."]}